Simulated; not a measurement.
{"formula": "Hf2Pd2AlSb", "space_group": "I-42d", "property": "relaxed structure and formation energy", "method": {"name": "r²SCAN", "program": "dft", "known_error": "On alloys and other crystals with few anions or none in our tests, it missed measured formation enthalpies by 0.05 eV per atom and volumes by 1.5% on average. Its competing phases and elements may have used one too. Put on one zero, their energies agreed within 0.13 meV per atom in nine of ten, but about one magnetic run in fifty ended in another state."}, "notes": ["A learned potential took the relaxation's first steps, and DFT finished it. No distortion of lower symmetry was looked for, except any that an order of spins or orbitals brings, so the crystal may be unstable against one.", "The values with spin–orbit coupling rest on a further run, with no atom moved. All the others leave it out.", "The hull is built from a list of measured and predicted phases of these elements, in the same method. Most of those were relaxed by a learned potential and then loosely by DFT, which in a few left the potential's cell as it was.", "In our tests the cohesive energies of 22 transition metals missed by 0.4 eV per atom on average, and a compound carries its elements' errors in proportion.", "Our list of phases has no other structure of this formula, so none was compared.", "In an intermetallic compound, boride, carbide or silicide of a transition metal, the gap in r²SCAN can be too wide as well as too narrow."], "caution": "Some of these results are doubtful; see the notes after them.", "structure": {"cell": {"a": 6.245, "c": 12.492}, "sites": [["Hf", "8c", 0, 0, 0.2449], ["Pd", "8d", 0.2425, 0.25, 0.125], ["Al", "4a", 0, 0, 0], ["Sb", "4b", 0, 0, 0.5]], "relaxed_in": "r²SCAN", "before_relaxation": {"source": "a calculated one from the Open Quantum Materials Database", "space_group": "I-42d", "cell": {"a": 6.255, "c": 12.513}, "sites": [["Hf", "8c", 0, 0, 0.2454], ["Pd", "8d", 0.2421, 0.25, 0.125], ["Al", "4a", 0, 0, 0], ["Sb", "4b", 0, 0, 0.5]]}}, "values": {"formation_energy_eV_per_atom": -0.767, "energy_above_hull_meV_per_atom": 0, "cohesive_energy_eV_per_atom": 5.28, "band_gap_eV": 0.58, "gap_is_direct": true, "least_direct_gap_eV": 0.58, "density_g_per_cm3": 9.8, "volume_Å3_per_atom": 20.3, "magnetic_order": "none", "formation_energy_with_spin_orbit_eV_per_atom": -0.765, "band_gap_with_spin_orbit_eV": 0.56, "least_direct_gap_with_spin_orbit_eV": 0.58, "dimensions_of_bonding": 3, "is_polar": false, "nearest_neighbours_Å": {"Hf–Pd": 2.64, "Pd–Al": 2.68, "Pd–Sb": 2.73}, "neighbours": {"Hf": "4 Pd (2 at 2.64 and 2 at 2.77 Å), 3 Al (1 at 3.06 and 2 at 3.12 Å) and 3 Sb (2 at 3.12 and 1 at 3.19 Å)", "Pd": "4 Hf (2 at 2.64 and 2 at 2.77 Å), 2 Al at 2.68 Å and 2 Sb at 2.73 Å", "Al": "4 Pd at 2.68 Å and 6 Hf (2 at 3.06 and 4 at 3.12 Å)", "Sb": "4 Pd at 2.73 Å and 6 Hf (4 at 3.12 and 2 at 3.19 Å)"}, "lowest_mixture_of_other_formulas": [{"formula": "Pd2HfAl", "space_group": "Fm-3m", "share_of_atoms": 0.667, "formation_energy_eV_per_atom": -0.834, "structure_is_from": "the Materials Project"}, {"formula": "HfSb", "space_group": "Cmcm", "share_of_atoms": 0.333, "formation_energy_eV_per_atom": -0.624, "structure_is_from": "the Materials Project"}], "energy_above_that_mixture_meV_per_atom": -3}, "notes_on_the_results": {"notes": ["With a gap as narrow as this crystal's, r²SCAN can put the wrong valley lowest, as it does in Ge.", "The formation energy is relative to hcp Hf, fcc Pd (ferromagnetic in r²SCAN, unlike the real metal; the moments lower it by about 10 meV per atom), fcc Al and rhombohedral Sb.", "No moments survive from a start with parallel spins.", "The band gap is direct, at Γ. The valence bands are as high at a point near k = (0.09, 0.09, 0), to within 0.01 eV. Here k is in the reciprocal axes of the conventional cell."]}, "run_times": {"relaxation_and_ground_state": ["The learned potential PET-MAD, first guess at the structure, which DFT may not use (12 atoms): 15 s on 4 vCPUs (AMD EPYC).", "r²SCAN single point, 4 runs (12 atoms): from 17 s (75 k-points) to 28 s (147 k-points) on 4 vCPUs (AMD EPYC), summing to 88 s.", "r²SCAN relaxation (12 atoms, 75 k-points, 5 steps): 26 s on 4 vCPUs (AMD EPYC).", "r²SCAN single point with band energies, 3 runs (12 atoms, 5×5×5 k-mesh): from 25 s (bands at 20 k-points) to 38 s (bands at 61 k-points) on 4 vCPUs (AMD EPYC), summing to 91 s.", "r²SCAN+SOC single point with band energies (12 atoms, 75 k-points, bands at 11 k-points): 31 s on 16 vCPUs (AMD EPYC).", "Together these used 23 vCPU-minutes."]}}